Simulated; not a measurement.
{"formula": "LaMgAg2", "space_group": "Amm2", "property": "optical response and colour of a metal", "method": {"name": "r²SCAN", "program": "dft", "known_error": "In our tests on 21 metals, its reflectance near 633 nm missed the measured one by 4 percentage points in the median, but by 19 to 28 in copper, TiN and AuAl₂, and in an earlier test by 38 in VN."}, "notes": ["The spectrum is that of independent particles, without local fields or spin–orbit coupling. The free electrons' damping isn't calculated, but taken as 0.1 eV. The transitions between bands are smeared by 0.1 eV, and their lifetimes, which would smooth peaks and dips, are left out.", "A reflectance is a flat surface's at normal incidence, and the colour is that of its mirror reflection in daylight. They and ε are means over polarisations. The film is free-standing and has that mean ε, and the sunlight is AM1.5G. The sphere is far smaller than the wavelength, and a value for a range is a mean over photon energy.", "r²SCAN puts the filled d bands of Ag too high, so any transitions from them begin too low, in a true metal by some tenths of an eV. r²SCAN misplaces the f levels of La, so the transitions from or to them are unreliable.", "The lowest plasmon is taken as the first energy at which ε₁ rises through zero with an ε₂ under 2, or under 5 if that zero is sharp. The strongest peak of energy loss can lie far higher. Over 8 eV ε₁ often grazes zero, so the plasmon can be many eV wide, and another zero could have counted. Its energy hasn't been tested against measurement."], "caution": "The crystal's structure or ground state is in some doubt; see the notes after the results.", "structure": {"cell": {"a": 4.587, "b": 3.917, "c": 11.054}, "sites": [["Mg", "2a", 0, 0, 0], ["La", "2b", 0.5, 0, 0.2868], ["Ag", "2a", 0, 0, 0.7054], ["Ag", "2b", 0.5, 0, 0.5589]], "relaxed_in": "r²SCAN", "starting_structure": "a guess, made by putting other elements into a known structure and scaling its cell"}, "values": {"unscreened_plasma_energy_of_free_electrons_eV": 4.17, "least_unscreened_plasma_energy_over_polarisations_eV": 2.85, "polarisation_of_plasmon_and_onset": "along b", "lowest_plasmon_eV": 10.08, "interband_onset_eV": null, "reflectance_percent": {"450 nm": 52, "550 nm": 57, "633 nm": 64, "650 nm": 65}, "permittivity_at_633_nm": {"ε1": -8.9, "ε2": 13}, "interband_ε2": {"0.5 eV": 68, "0.75 eV": 45, "1 eV": 35, "1.25 eV": 32, "1.5 eV": 21, "2 eV": 12, "3 eV": 7.7, "5 eV": 5.1}, "plasmonic_quality_−ε1/ε2_at_633_nm": 0.7, "colour_CIELAB": {"L*": 81, "a*": 1, "b*": 7, "C*": 7}, "sunlight_absorbed_by_an_opaque_piece_percent": 35, "daylight_through_a_10_nm_film_percent": 35, "width_of_hyperbolic_range_eV": 0.0, "absorption_of_a_small_sphere_in_water_um2_per_um3": {"400 to 700 nm": 27, "700 to 1350 nm": 4.9}, "mean_interband_ε2_from_800_to_2500_nm": 38}, "ground_state": {"method": "r²SCAN", "program": "dft", "energy_above_hull_meV_per_atom": 124, "magnetic_order": "none"}, "notes_on_the_results": {"notes": ["The free electrons' plasma energy is 4.17 eV (4.6 along a, 4.8 along b and 2.9 along c). The plasmon is given for light polarised along b, where the crystal conducts best. With the transitions between bands, the lowest plasmon lies at 10.08 eV, where that polarisation's ε₁ rises through zero and ε₂, with the free electrons' part, is 0.80.", "For light polarised along b, the ε₂ of the transitions between bands is already over 1 at 0.3 eV, the lowest energy that is looked at, so no onset is given. A clear window, in which it stays under 1 just above the plasmon, is looked for only where the plasmon lies under 5 eV.", "At 633 nm, depending on the polarisation, it reflects 64% along a, 66% along b and 63% along c, a contrast of 2 points by the unrounded values.", "The absorption of a small sphere of it in water has no strong, clear peak between 0.5 and 5 eV, but rises to 90 μm² per μm³ by 5 eV. The sphere's plasmon needs ε₁ near −3.5 and a small ε₂.", "From 0.37 eV to 1.17 eV, ε₁ is negative for one polarisation and positive for another, and that is the widest of several such stretches. But to count as hyperbolic it has to be larger in size than ε₂ in both, and no such range is 0.05 eV wide. Within that stretch it comes nearest at 0.58 eV, where ε is −73 + 82i along a, −55 + 77i along b and 18 + 53i along c.", "The remaining notes are on the crystal's structure and ground state.", "Another structure of this formula, one built by analogy with a form of LaMgCu₂, in space group P6_3/mmc, lies 124 meV per atom below the crystal."]}, "run_times": {"this_property": ["r²SCAN single point with independent-particle optics (4 atoms, 576 k-points, 72 bands, k·p interpolation between the k-points): 2.2 min on 4 vCPUs (Intel Xeon)."]}}